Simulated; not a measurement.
{"formula": "Ba6Nd2Ti4O17", "space_group": "P6_3/mmc", "property": "refractive index and optical absorption", "method": {"name": "r²SCAN by independent particles, moved to HSE06's gap, without excitons, local fields, phonons or spin–orbit coupling", "program": "our DFT code", "known_error": "We have no test with 4f electrons held in the core, and in our tests on 54 other crystals with direct gaps over 1.2 eV, it missed the refractive index measured below the gap by 3% on average."}, "notes": ["The 4f electrons of Nd are held in the core, so every transition from or to them is missing, and the real crystal can absorb light below these onsets.", "The onsets share the error of HSE06's gap. In our tests on 35 oxides of early transition metals to which it gave over 4 eV, HSE06's gap was always wider than the measured one, mostly an edge of absorption, by 1.0 eV on average.", "The remaining notes are on the crystal's structure and ground state.", "Nd is calculated as trivalent, with its 4f electrons held in the core, so their moment and levels are left out. Its PAW file is pslibrary's, regenerated with an added f projector that was set by agreement with VASP.", "The gap in r²SCAN is usually too narrow, but the 4f levels that are left out, above all Pr's and Tb's, can really lie inside a wide gap, and make the real one narrower still."], "values": {"refractive_index_at_long_wavelengths": 1.98, "electronic_permittivity": 3.93, "refractive_index_at_589_nm": 2.03, "refractive_index_at_589_nm_by_polarisation": {"across c": 2.01, "along c": 2.06}, "birefringence_at_long_wavelengths": 0.053, "birefringence_at_589_nm": 0.057, "abbe_number": 32, "onset_of_direct_absorption_at_1_per_μm_eV": 4.7, "onset_above_band_gap_eV": 0.31, "onset_of_direct_absorption_at_10_per_μm_eV": 5.16, "direct_absorption_at_589_nm_per_μm": 0, "efficiency_of_an_ideal_solar_cell_0.5_μm_thick_by_direct_absorption_percent": 0.0}, "structure": {"cell": {"a": 6.003, "c": 30.245}, "sites": [["Ba", "2a", 0, 0, 0], ["Ba", "2b", 0, 0, 0.25], ["Ba", "4f", "1/3", "2/3", 0.0888], ["Ba", "4f", "1/3", "2/3", 0.6869], ["Nd", "4e", 0, 0, 0.1262], ["Ti", "4f", "1/3", "2/3", 0.2044], ["Ti", "4f", "1/3", "2/3", 0.5518], ["O", "4f", "1/3", "2/3", 0.0067], ["O", "6h", 0.4817, 0.9634, 0.25], ["O", "12k", 0.1701, 0.3402, 0.5742], ["O", "12k", 0.1783, 0.3566, 0.1712]], "relaxed_in": "r²SCAN", "starting_structure": "a measured one from the Crystallography Open Database"}, "ground_state": {"method": "r²SCAN", "program": "our DFT code", "energy_above_hull_meV_per_atom": 19, "magnetic_order_without_4f_moments": "none"}, "notes_on_the_results": {"notes": ["Every transition is moved up by 1.12 eV, which makes the least direct gap 4.38 eV, as in HSE06. That is also its band gap.", "The transition across r²SCAN's least direct gap, at Γ, is forbidden or nearly so: its Kane energy 2|p|²/m is under 0.01 eV. The first transition at that point whose mean Kane energy is 1 eV or more lies 0.79 eV higher.", "Direct absorption that is under 1 per μm, but can still matter in a thick piece, begins at the least direct gap of 4.38 eV.", "Some polarisation reaches 1 per μm at 4.66 eV, and at 4.90 eV all of them do, a spread of 0.24 eV. By axis, it is first reached at 4.66 eV across c and 4.90 eV along c. In between, the strongest absorption falls back to 1.1 per μm, at 4.89 eV.", "Up to 11 eV, the mean ε₂, smoothed by 0.1 eV, has peaks of 2.1 at 5.4 eV, 5.7 at 7.4 eV, 6.5 at 8.6 eV and 6.2 at 9.3 eV."]}, "run_times": {"this_property": ["Our DFT code, HSE06 single point with band energies (58 atoms, 9 k-points, bands at 4 k-points): 5.4 min on 32 vCPUs (AMD EPYC).", "Our DFT code, r²SCAN single point with independent-particle optics (58 atoms, 25 k-points, 543 bands, k·p interpolation between the k-points): 84 s on 16 vCPUs (AMD EPYC).", "Our DFT code, r²SCAN single point with independent-particle optics (58 atoms, 25 k-points, 1 k-point for the optics, 215 empty bands): 39 s on 16 vCPUs (AMD EPYC).", "Together these used 3.4 vCPU-hours."]}}